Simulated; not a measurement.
{"formula": "MgP2O6", "space_group": "C2/c", "property": "surface energy and band edges", "of": {"face": "(0 1 0)", "termination": "2 O, with Mg at 1.18 Å beneath it as cut"}, "method": {"name": "r²SCAN on a slab, with HSE06 for the band edges that are marked so", "program": "dft", "known_error": "In our tests on ten faces, ionisation energies were on average 0.4 eV off in HSE06 and 0.8 in r²SCAN, and up to 1.1 and 1.7 too low (MgO), and seven faces' affinities 0.3 and 0.4 eV off on average, and up to 0.9 and 1.2; the surface energy is untested."}, "notes": ["The band edges are the crystal's own, and leave out the face's states in the gap.", "The cut parts a slightly buckled plane of atoms, and a face that ends in the whole plane can have very different values.", "The cut breaks 8.7 Mg–O (2.01 Å) bonds per nm², for the two new faces together.", "The slab is bare and stoichiometric. A learned potential (PET-OMat) chose its cut and starting positions, from which r²SCAN relaxed it, with its middle held. A reconstruction may have been missed.", "The remaining notes are on the crystal's structure and ground state.", "A crystal with this formula and space group has been made, but this one began from another, predicted structure, and needn't have the same arrangement of atoms.", "The gap in r²SCAN is typically 20 to 30% too narrow, by our tests."], "caution": "Some of these results are doubtful; see the notes after them.", "structure": {"cell": {"a": 9.676, "b": 8.828, "c": 4.993, "beta": 107.94}, "sites": [["Mg", "4e", 0, 0.11, 0.25], ["P", "8f", 0.2122, 0.4101, 0.2403], ["O", "8f", 0.1256, 0.0713, 0.6591], ["O", "8f", 0.1483, 0.2564, 0.1985], ["O", "8f", 0.1464, 0.4978, 0.4548]], "relaxed_in": "r²SCAN", "starting_structure": "a calculated one from the Alexandria database", "slab": {"atoms": 90, "thickness_A": 22.1, "surface_cell": {"a": 4.99, "b": 9.42, "gamma": 102.3}}}, "values": {"surface_energy_J_per_m2": 1.05, "ionisation_energy_eV": 9.96, "electron_affinity_eV": 3.26, "ionisation_energy_hse06_eV": 10.86, "electron_affinity_hse06_eV": 2.97, "gap_at_face_eV": 5.51, "filled_surface_states_above_valence_top_eV": 0.87, "empty_surface_states_below_conduction_bottom_eV": 0.32, "tensile_surface_stress_averaged_over_directions_N_per_m": -0.4, "outer_atoms_move_out_from_slab_middle_A": {"O": 0.12}}, "ground_state": {"method": "r²SCAN", "program": "dft", "energy_above_hull_meV_per_atom": 0, "magnetic_order": "none"}, "notes_on_the_results": {"notes": ["The gap is wider than any in our tests, so the band edges may be off by more than in those."]}, "run_times": {"this_property": ["The learned potential PET-OMat, first guess at the structure, which DFT may not use (18 atoms): 8 s on 4 vCPUs (AMD EPYC).", "The learned potential PET-OMat, screening and relaxations of candidate slabs, 3 runs (at most 128 atoms): from 2.4 min (1 face) to 10 min (13 faces) on 16 vCPUs (AMD EPYC), summing to 15 min.", "r²SCAN relaxation in a fixed cell, 8 runs (cell with vacuum): from 11 s (36 atoms, 12 k-points, 6 steps) to 64 s (54 atoms, 12 k-points, 7 steps) on 16 vCPUs, summing to 3.9 min.", "r²SCAN single point, 9 runs (cell with vacuum): from 9 s (54 atoms, 6 k-points) to 28 s (54 atoms, 20 k-points) on 16 vCPUs, summing to 2.6 min.", "r²SCAN single point, 6 runs: from 9 s (18 atoms, 80 k-points) to 27 s (54 atoms, 6 k-points, cell with vacuum) on 4 vCPUs (AMD EPYC), summing to 92 s.", "r²SCAN single point with band energies, 4 runs (cell with vacuum): from 39 s (54 atoms, 20 k-points, bands at 29 k-points) to 64 s (90 atoms, 15 k-points, bands at 22 k-points) on 16 vCPUs (AMD EPYC), summing to 3.5 min.", "r²SCAN single point with band energies, 2 runs (18 atoms, bands at 1 k-point): 6 s (30 k-points) and 8 s (45 k-points) on 4 vCPUs (AMD EPYC).", "HSE06 single point with band energies (18 atoms, 30 k-points, bands at 2 k-points): 8 s on 16 vCPUs (AMD EPYC).", "HSE06 single point, 4 runs (6 k-points, cell with vacuum): from 21 s (36 atoms) to 55 s (54 atoms) on 16 vCPUs (AMD EPYC), summing to 2.5 min.", "Together these used 7.5 vCPU-hours.", "These runs were for 4 cuts of its faces together."]}}